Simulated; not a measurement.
{"formula": "NiCu", "space_group": "P6_3/mmc", "property": "relaxed structure and formation energy", "method": {"name": "r²SCAN", "program": "dft", "known_error": "On magnetic metals in our tests, it missed measured formation enthalpies by 0.08 eV per atom and volumes by 2% on average. Its competing phases and elements may have used one too. Put on one zero, their energies agreed within 0.13 meV per atom in nine of ten, but about one magnetic run in fifty ended in another state."}, "notes": ["A learned potential took the relaxation's first steps, and DFT finished it. No distortion of lower symmetry was looked for, except any that an order of spins or orbitals brings, so the crystal may be unstable against one.", "The hull is built from a list of measured and predicted phases of these elements, in the same method. Most of those were relaxed by a learned potential and then loosely by DFT, which in a few left the potential's cell as it was.", "In our tests the cohesive energies of 22 transition metals missed by 0.4 eV per atom on average, and a compound carries its elements' errors in proportion.", "The states at the Fermi level are averaged over about 0.1 eV.", "The formation energy is relative to ferromagnetic fcc Ni and fcc Cu."], "caution": "Some of these results are doubtful; see the notes after them.", "values": {"formation_energy_eV_per_atom": 0.049, "energy_above_hull_meV_per_atom": 49, "cohesive_energy_eV_per_atom": 4.22, "band_gap_eV": 0.0, "states_at_fermi_level_per_eV_per_atom": 0.58, "unenhanced_sommerfeld_coefficient_mJ_per_K2_per_mol_of_atoms": 1.37, "density_g_per_cm3": 9.32, "volume_Å3_per_atom": 10.89, "magnetic_order": "antiferromagnetic", "kind_of_order_is_decided_in_this_method": false, "net_moment_μB_per_formula_unit": 0.0, "dimensions_of_bonding": 3, "is_polar": false, "nearest_neighbours_Å": {"Cu–Cu": 2.48, "Ni–Ni": 2.48}, "neighbours": {"Ni": "6 Ni at 2.48 Å and 6 Cu at 2.50 Å [anticuboctahedron]", "Cu": "6 Cu at 2.48 Å and 6 Ni at 2.50 Å [cuboctahedron]"}, "lowest_mixture_of_other_formulas": [{"formula": "Cu", "share_of_atoms": 0.5}, {"formula": "Ni", "share_of_atoms": 0.5}], "energy_above_that_mixture_meV_per_atom": 49}, "structure": {"cell": {"a": 2.478, "c": 8.193}, "sites": [["Ni", "2c", "1/3", "2/3", 0.25], ["Cu", "2a", 0, 0, 0]], "relaxed_in": "r²SCAN", "before_relaxation": {"source": "a calculated one from the Alexandria database", "space_group": "P6_3/mmc", "cell": {"a": 2.508, "c": 8.291}, "sites": [["Ni", "2c", "1/3", "2/3", 0.25], ["Cu", "2a", 0, 0, 0]]}}, "notes_on_the_results": {"notes": ["Another structure of this formula, one from the Materials Project in space group R-3m, lies 10 meV per atom below the crystal. That structure has a formation energy of 0.039 eV per atom and 10.9 Å³ per atom, and is listed with 2 atoms in its primitive cell. On its own mesh of k-points, that structure's gap is zero in r²SCAN.", "The magnetic order is undecided, since the lowest states are too close to rank with confidence. DFT often gives a metal weak moments that the real one lacks, so this one's may not be real."]}, "run_times": {"relaxation_and_ground_state": ["The learned potential PET-OMat, first guess at the structure, which DFT may not use (4 atoms): 7 s on 4 vCPUs (AMD EPYC).", "r²SCAN single point, 8 runs: from 4 s (4 atoms, 1,280 k-points, light settings) to 36 s (8 atoms, 640 k-points, spin-polarised, light settings) on 4 vCPUs (AMD EPYC), summing to 82 s.", "r²SCAN relaxation, 2 runs (4 atoms, 1,125 k-points, spin-polarised, 6 steps): 9 to 10 s each on 4 vCPUs (AMD EPYC).", "r²SCAN relaxation, 2 runs (4 atoms, 5,832 k-points, spin-polarised, 5 steps): 14 to 22 s each on 16 vCPUs (AMD EPYC).", "r²SCAN single point (8 atoms, 640 k-points, spin-polarised, light settings): 31 s on 4 vCPUs (AMD EPYC).", "r²SCAN single point (8 atoms, 972 k-points, spin-polarised, light settings): 50 s on 16 vCPUs (AMD EPYC).", "r²SCAN single point with band energies (4 atoms, 5,832 k-points, bands at 358 k-points, spin-polarised): 13 s on 16 vCPUs (AMD EPYC).", "Together these used 36 vCPU-minutes."]}}